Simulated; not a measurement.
{"formula": "BaSeO4", "space_group": "Pnma", "property": "dielectric response", "method": {"name": "r²SCAN perturbation theory, at 0 K", "program": "dft", "known_error": "In our tests against measurements, in r²SCAN, electronic permittivities of main-group and closed-shell compounds were typically 4% too high (65 crystals)."}, "notes": ["The indices and the reflectance, at normal incidence, hold well below the gap and above the vibrations, and the polarisability is by Clausius and Mossotti's relation. A single permittivity is a mean over directions, and the single index and the reflectance follow from the mean electronic permittivity. The principal indices are listed lowest first, and the birefringence is their spread.", "Tensors have x along a and y in the plane of a and b, and a Born tensor is that of the atom at its site's listed position, with a row for each direction of the field. An element's sites are numbered in the structure's order.", "The listed frequencies are harmonic, at Γ and transverse, with each degenerate set given once. Stability away from Γ wasn't calculated.", "The remaining notes are on the crystal's structure and ground state.", "The gap in r²SCAN is typically 20 to 30% too narrow, by our tests."], "caution": "Some of these results are doubtful; see the notes after them.", "structure": {"cell": {"a": 9.043, "b": 5.694, "c": 7.383}, "sites": [["Ba", "4c", 0.1819, 0.25, 0.1583], ["Se", "4c", 0.0649, 0.25, 0.6847], ["O", "4c", 0.2022, 0.25, 0.5388], ["O", "4c", 0.4018, 0.25, 0.911], ["O", "8d", 0.0808, 0.0158, 0.8157]], "relaxed_in": "r²SCAN", "starting_structure": "a measured one from the Crystallography Open Database"}, "values": {"static_permittivity": null, "electronic_permittivity": 2.93, "ionic_permittivity": null, "refractive_index": 1.71, "principal_refractive_indices": [1.704, 1.708, 1.725], "birefringence": 0.022, "reflectance_below_the_gap": 0.069, "electronic_polarisability_Å3_per_formula_unit": 8.89, "static_permittivity_tensor": null, "electronic_permittivity_tensor": [[2.98, 0, 0], [0, 2.9, 0], [0, 0, 2.92]], "born_charges_e": [{"site": "Ba", "mean": 2.79, "tensor": [[2.92, 0, -0.29], [0, 2.64, 0], [-0.25, 0, 2.8]]}, {"site": "Se", "mean": 3.28, "tensor": [[3.25, 0, 0.17], [0, 3.39, 0], [-0.01, 0, 3.21]]}, {"site": "O1", "mean": -1.47, "tensor": [[-1.47, 0, 0.39], [0, -1.23, 0], [0.44, 0, -1.71]]}, {"site": "O2", "mean": -1.49, "tensor": [[-2.03, 0, 0.55], [0, -1.1, 0], [0.54, 0, -1.34]]}, {"site": "O3", "mean": -1.56, "tensor": [[-1.34, -0.01, -0.07], [-0.02, -1.85, 0.37], [0.02, 0.36, -1.48]]}], "infrared_active_frequencies_cm-1": [36, 71, 87, 91, 104, 117, 130, 130, 157, 179, 180, 331, 345, 359, 380, 396, 401, 422, 460, 836, 837, 839, 862, 876, 898, 935], "permittivity_that_each_adds": null, "other_optical_frequencies_cm-1": [7, 45, 48, 63, 64, 67, 72, 90, 97, 97, 103, 117, 119, 123, 124, 130, 140, 144, 154, 157, 159, 163, 322, 328, 340, 340, 352, 379, 408, 411, 412, 426, 427, 456, 838, 843, 845, 849, 851, 862, 886, 888, 903], "highest_polar_longitudinal_frequency_cm-1": 948}, "ground_state": {"method": "r²SCAN", "program": "dft", "energy_above_hull_meV_per_atom": 0, "magnetic_order": "none"}, "notes_on_the_results": {"notes": ["The static permittivity is too unsure to count as a result. It rests on a polar vibration so soft, at 36 cm⁻¹, that a small error in the forces would change it by more than a fifth. As calculated, the static permittivity would be 8.63 along a, 34.2 along b and 9.52 along c, with a mean of 17.4. The polar vibrations' mean frequency, weighted by what each adds and taken over inverse squares, is only roughly 43 cm⁻¹.", "The lowest optical vibration's kinetic energy is 57% Ba and 40% O, and the highest one's 78% O and 22% Se.", "The lowest vibration at Γ, at 7 cm⁻¹, is too near zero to tell whether the crystal would distort.", "The structure's symmetry forbids piezoelectricity."]}, "run_times": {"this_property": ["r²SCAN DFPT Γ-point phonons, permittivity and Born charges with their ground state (24 atoms, 24 k-points, further k-points of its own for the field's response): 58 s on 16 vCPUs (AMD EPYC)."]}}